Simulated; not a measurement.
{"formula": "Ba3B2N4", "space_group": "P2_12_12_1", "property": "surface energy and band edges", "of": {"face": "(0 1 1)", "termination": "Ba, with N at 1.06 Å beneath it as cut"}, "method": {"name": "r²SCAN on a slab, with HSE06 for the band edges that are marked so", "program": "dft", "known_error": "In our tests on ten faces, ionisation energies were on average 0.4 eV off in HSE06 and 0.8 in r²SCAN, and up to 1.1 and 1.7 too low (MgO), and seven faces' affinities 0.3 and 0.4 eV off on average, and up to 0.9 and 1.2; the surface energy is untested."}, "notes": ["The band edges are the crystal's own, and leave out the face's states in the gap.", "The cut isn't flat, but goes round some atoms.", "The slab is bare and stoichiometric. A learned potential (PET-OMat) chose its cut and starting positions, from which r²SCAN relaxed it, with its middle held. A reconstruction may have been missed.", "The remaining notes are on the crystal's structure and ground state.", "The gap in r²SCAN is typically 20 to 30% too narrow, by our tests."], "caution": "Some of these results are doubtful; see the notes after them.", "values": {"surface_energy_J_per_m2": 0.74, "ionisation_energy_eV": 2.39, "electron_affinity_eV": -0.49, "ionisation_energy_hse06_eV": 2.8, "electron_affinity_hse06_eV": -0.77, "gap_at_face_eV": 1.65, "empty_surface_states_below_conduction_bottom_eV": 1.23, "tensile_surface_stress_averaged_over_directions_N_per_m": -0.4, "outer_atoms_move_out_from_slab_middle_A": {"Ba": -0.3}}, "structure": {"cell": {"a": 4.261, "b": 11.063, "c": 14.795}, "sites": [["Ba", "4a", 0.0982, 0.1878, 0.386], ["Ba", "4a", 0.1488, 0.4628, 0.8296], ["Ba", "4a", 0.2263, 0.345, 0.093], ["B", "4a", 0.0952, 0.0002, 0.0209], ["B", "4a", 0.234, 0.1421, 0.7614], ["N", "4a", 0.0678, 0.3995, 0.4954], ["N", "4a", 0.0912, 0.2466, 0.7422], ["N", "4a", 0.148, 0.9662, 0.2839], ["N", "4a", 0.2142, 0.1112, 0.0367]], "relaxed_in": "r²SCAN", "starting_structure": "a measured one from the Crystallography Open Database", "slab": {"atoms": 108, "thickness_A": 26.6, "surface_cell": {"a": 4.26, "b": 18.47, "gamma": 90.0}}}, "ground_state": {"method": "r²SCAN", "program": "dft", "energy_above_hull_meV_per_atom": 0, "magnetic_order": "none"}, "notes_on_the_results": {"notes": ["The lowest of the face's empty states lies only 0.74 eV under the vacuum level, and so may reach well outside the face.", "The cut breaks 15.2 Ba–N (2.82 to 2.96 Å) bonds per nm², besides 2.5 Ba–B (2.90 Å) contacts, for the two new faces together.", "Another cut of this face gives 0.61 J/m²."]}, "run_times": {"this_property": ["The learned potential PET-OMat, first guess at the structure, which DFT may not use (36 atoms): 11 s on 4 vCPUs (AMD EPYC).", "The learned potential PET-OMat, screening and relaxations of candidate slabs, 4 runs: from 2.7 min (at most 128 atoms, 1 face) to 21 min (at most 128 atoms, 12 faces) on 16 vCPUs (AMD EPYC), summing to 34 min.", "r²SCAN relaxation in a fixed cell, 9 runs (cell with vacuum): from 32 s (36 atoms, 8 k-points, 7 steps) to 3.4 min (180 atoms, 2 k-points, 8 steps) on 16 vCPUs (AMD EPYC), summing to 13 min.", "r²SCAN single point, 12 runs (cell with vacuum): from 16 s (72 atoms, 3 k-points) to 3.2 min (180 atoms, 4 k-points) on 16 vCPUs (AMD EPYC), summing to 15 min.", "r²SCAN single point, 3 runs (36 atoms): from 55 s (20 k-points) to 59 s (28 k-points) on 4 vCPUs (AMD EPYC), summing to 2.9 min.", "r²SCAN single point with band energies, 4 runs (cell with vacuum): from 3.6 min (108 atoms, 10 k-points, bands at 15 k-points) to 7.2 min (180 atoms, 4 k-points, bands at 12 k-points) on 16 vCPUs (AMD EPYC), summing to 23 min.", "r²SCAN single point with band energies (36 atoms, 12 k-points, bands at 1 k-point): 34 s on 4 vCPUs (AMD EPYC).", "HSE06 single point with band energies (36 atoms, 12 k-points, bands at 3 k-points): 57 s on 32 vCPUs (AMD EPYC).", "HSE06 single point (108 atoms, 2 k-points, cell with vacuum): 2.9 h on 32 vCPUs (Intel Xeon).", "HSE06 single point, 2 runs (72 atoms, 3 k-points, cell with vacuum): 47 to 64 min each on 16 vCPUs (AMD EPYC).", "Together these used 145 vCPU-hours.", "These runs were for 5 cuts of its faces together."]}}